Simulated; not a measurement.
{"formula": "MgPd3", "space_group": "I4/mmm", "property": "electron–phonon coupling and superconductivity", "method": {"name": "Harmonic phonons and their coupling to the electrons by linear response in r²SCAN, without spin–orbit coupling, and then the isotropic Eliashberg equations, with an assumed μ* of 0.13, the conventional value (arXiv:cond-mat/9604124), which we take at the phonons' root mean square energy", "program": "dft", "known_error": "In our tests on 39 superconductors it gave 0.3 to 5.5 times the measured transition temperature, and typically 1.3 times, on 20 its λ was typically 1.5 times the value inferred from experiment, and a few metals that hardly superconduct, or don't, got transitions of up to 12 K."}, "notes": ["The mesh of phonons stands for a supercell 11 Å wide. The electrons' smearing of 0.4 eV, with which the phonons were calculated, can hide a weak charge-density wave. For the sums over the Fermi surface, the phonons and their coupling were interpolated onto a much denser mesh.", "The anisotropic transition temperature is from equations that let the gap vary over the Fermi surface, and follow the density of states away from the Fermi level.", "A transition temperature of zero means that none was found down to 0.1 K."], "caution": "Some of these results are doubtful; see the notes after them.", "values": {"electron_phonon_coupling_lambda": 0.36, "lambda_by_the_element_that_moves": {"Mg": 0.03, "Pd": 0.33}, "three_lowest_branches_share_of_lambda_percent": 37, "most_strongly_coupled_share_of_the_zone_that_gives_half_of_lambda_percent": 37, "superconducting_temperature_K": 0.0, "superconducting_temperature_at_other_mu_star_K": {"0.10": 0.26, "0.16": 0}, "superconducting_temperature_anisotropic_K": 0.14, "sommerfeld_coefficient_with_phonon_enhancement_mJ_per_K2_per_mol_of_formula_units": 14, "states_of_both_spins_at_fermi_level_per_eV_per_atom": 1.09, "plasma_energy_eV": 4.3, "root_mean_square_fermi_speed_1e6_m_per_s": 0.31, "coupling_weighted_logarithmic_mean_phonon_energy_meV": 12, "coupling_weighted_root_mean_square_phonon_energy_meV": 14, "lambda_times_mean_square_phonon_energy_meV2": 75, "phonon_energy_below_which_half_of_lambda_lies_meV": 12, "highest_phonon_energy_meV": 32}, "structure": {"cell": {"a": 3.93, "c": 15.742}, "sites": [["Mg", "4e", 0, 0, 0.1234], ["Pd", "4c", 0, 0.5, 0], ["Pd", "4d", 0, 0.5, 0.25], ["Pd", "4e", 0, 0, 0.3746]], "relaxed_in": "r²SCAN", "starting_structure": "a calculated one from the Materials Project"}, "ground_state": {"method": "r²SCAN", "program": "dft", "energy_above_hull_meV_per_atom": 0, "magnetic_order": "none"}, "notes_on_the_results": {"notes": ["The density of states is averaged over much less than 0.1 eV, and a mean over that range differs from it.", "With an eighth of the points on the mesh for the Fermi surface, λ comes out within 1%. The full mesh's density of states is within 3% of the converged one. The phonons' own mesh wasn't refined. The phonons were calculated directly at none of the wavevectors that would double the primitive cell, so an instability there could be missed.", "The Fermi level lies on a narrow peak, where the density of states is 34% above its mean over about 0.2 eV either way. The smeared phonons don't feel that peak, and scattering would wash it out, so λ may be too high."]}, "run_times": {"this_property": ["r²SCAN single point, 2 runs (8 atoms): 5 s (64 k-points) and 17 s (800 k-points) on 4 vCPUs (AMD EPYC).", "r²SCAN relaxation (8 atoms, 400 k-points, 4 steps): 16 s on 4 vCPUs (AMD EPYC).", "r²SCAN DFPT electron–phonon coupling with its ground state, Boltzmann resistivity and Eliashberg equations (8 atoms, 243 k-points, 9-point q-mesh, 4,608-point fine k- and q-mesh): 52 min on 60 vCPUs (Intel Xeon).", "Together these used 52 vCPU-hours."]}}